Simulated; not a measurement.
{"formula": "NbIr3", "space_group": "Pm-3m", "property": "surface energy and work function", "of": {"face": "(1 0 0)", "terminations": ["NbIr, with 2 Ir at 1.95 Å beneath it as cut", "2 Ir, with NbIr at 1.95 Å beneath it as cut"]}, "method": {"name": "r²SCAN on a slab", "program": "dft", "known_error": "In our r²SCAN tests, work functions were 0.2 eV too low on average and up to 0.7 (37 faces of 16 crystals), and five elements' mean surface energies within 21% of measurement; compounds' are untested."}, "notes": ["The surface stress is rough: in our test on one face of a metal, it went from 0.8 to 1.9 N/m with the mesh and the thickness.", "The cut breaks 26.3 Ir–Ir (2.76 Å) and 26.3 Nb–Ir (2.76 Å) bonds per nm², for the two new faces together.", "The slab's two sides differ, so its energy and stress are their means, and any pair of numbers is in the order of the terminations.", "The slab is bare and stoichiometric. A learned potential (PET-OMat) chose its cut and starting positions, from which r²SCAN relaxed it, with its middle held. A reconstruction may have been missed, and no other thickness was tried.", "The values leave out spin–orbit coupling.", "The remaining notes are on the crystal's structure and ground state.", "A real form can lie above another if it is made at high pressure or temperature. DFT can also misrank two forms, as r²SCAN puts rutile above anatase, and hcp Co above bcc."], "caution": "The crystal's structure or ground state is in some doubt; see the notes after the results.", "values": {"mean_surface_energy_J_per_m2": 3.41, "work_function_eV": [4.96, 4.95], "mean_tensile_surface_stress_averaged_over_directions_N_per_m": 3.4, "outer_atoms_move_out_from_slab_middle_A": [{"Nb": -0.01, "Ir": -0.07}, {"Ir": -0.1}]}, "structure": {"cell": {"a": 3.899}, "sites": [["Nb", "1a", 0, 0, 0], ["Ir", "3c", 0, 0.5, 0.5]], "relaxed_in": "r²SCAN", "starting_structure": "a measured one from the Crystallography Open Database", "slab": {"atoms": 16, "thickness_A": 15.6, "surface_cell": {"a": 3.9, "b": 3.9, "gamma": 90.0}}}, "ground_state": {"method": "r²SCAN", "program": "dft", "energy_above_hull_meV_per_atom": 9, "magnetic_order": "none"}, "notes_on_the_results": {"notes": ["Another cut of this face gives 3.5 J/m².", "The remaining notes are on the crystal's structure and ground state.", "The crystal lies 9 meV per atom above another structure of this formula, one built by analogy with a form of NbRh₃, in space group P6_3/mmc."]}, "run_times": {"this_property": ["The learned potential PET-OMat, screening and relaxations of candidate slabs, 3 runs (at most 112 atoms): from 18 s (1 face) to 47 s (8 faces) on 16 vCPUs (Intel Xeon), summing to 88 s.", "r²SCAN relaxation in a fixed cell, 5 runs (cell with vacuum): from 39 s (28 atoms, 49 k-points, 3 steps) to 9.3 min (48 atoms, 35 k-points, 5 steps) on 16 vCPUs (AMD EPYC), summing to 16 min.", "r²SCAN single point, 4 runs (cell with vacuum): from 14 s (28 atoms, 100 k-points) to 2.8 min (24 atoms, 140 k-points) on 16 vCPUs (AMD EPYC), summing to 6.2 min.", "r²SCAN single point, 6 runs: from 20 s (4 atoms, 3,332 k-points) to 2.1 min (16 atoms, 196 k-points, cell with vacuum) on 4 vCPUs, summing to 5.9 min.", "Together these used 6.7 vCPU-hours.", "These runs were for 5 cuts of its faces together."]}}